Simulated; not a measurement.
{"formula": "Sc5Ni", "space_group": "C2/m", "property": "electric field gradients and quadrupole couplings", "method": {"name": "r²SCAN", "program": "our DFT code", "known_error": "In our tests on 74 crystals, none a known magnet or with a U, 83 quadrupole couplings lay typically 10% from the measured ones, but small ones can be far off, and in four salts with nearly degenerate d orbitals Fe's Mössbauer splittings were mostly 1.6 to 3 times too large."}, "notes": ["The gradients are for atoms at rest. Vzz is the tensor's principal value of largest size. A coupling is the size of eQVzz/h, for the isotope's tabulated quadrupole moment Q (Stone, IAEA, INDC(NDS)-0833, 2021). A site's number counts its element's sites in the structure's order.", "The gradient at Ni is less sure than the known error says. In our repeats of gradients over 0.3 × 10²¹ V/m² that passed our other checks, our DFT code's and VASP's sizes differed by over a quarter at 17 of 48 sites of Ni and 12 of 44 of Ir, against 4% of all others.", "The gradients are those of the magnetic state, whose order, uneven filling of the orbitals or slight distortion can give a site a gradient or an asymmetry that the structure's symmetry forbids. Where it makes a site's atoms differ, the largest is given. An NQR line leaves out the hyperfine field of that order, which would split it.", "The remaining notes are on the crystal's structure and ground state.", "r²SCAN can give a metal moments that are too large, or that the real one lacks, and can choose the wrong order."], "caution": "Some of these results are doubtful; see the notes after them.", "structure": {"cell": {"a": 11.075, "b": 3.31, "c": 7.71, "beta": 112.11}, "sites": [["Sc", "2a", 0, 0, 0], ["Sc", "4i", 0.3305, 0, 0.2089], ["Sc", "4i", 0.3668, 0, 0.6269], ["Ni", "2c", 0, 0, 0.5]], "relaxed_in": "r²SCAN", "starting_structure": "a calculated one from the Alexandria database"}, "values": {"sites": {"Sc1": {"Vzz_1e21_V_per_m2": 1.97, "asymmetry": 0.17, "Vzz_axis": "at 32° to its shortest bond (to Sc)", "isotope": "45Sc", "quadrupole_coupling_size_MHz": 10.5, "highest_NQR_line_MHz": 2.24}, "Sc2": {"Vzz_1e21_V_per_m2": 1.1, "asymmetry": 0.83, "Vzz_axis": "along b", "isotope": "45Sc", "quadrupole_coupling_size_MHz": 5.84, "highest_NQR_line_MHz": 1.16}, "Sc3": {"Vzz_1e21_V_per_m2": 3.49, "asymmetry": 0.16, "Vzz_axis": "at 89° to its shortest bond (to Ni)", "isotope": "45Sc", "quadrupole_coupling_size_MHz": 18.6, "highest_NQR_line_MHz": 3.97}, "Ni": {"Vzz_1e21_V_per_m2": 3.0, "asymmetry": 0.66, "isotope": "61Ni", "quadrupole_coupling_size_MHz": 11.8, "highest_NQR_line_MHz": 6.3}}}, "ground_state": {"method": "r²SCAN", "program": "our DFT code", "energy_above_hull_meV_per_atom": 65, "magnetic_order": "ferromagnetic"}, "notes_on_the_results": {"notes": ["At Ni, a coarser mesh of k-points may change the gradient by up to a quarter, or by 0.04 × 10²¹ V/m² where it is small.", "Where the asymmetry is near 1, Vzz's sign and axis say little."]}, "run_times": {"this_property": ["Our DFT code, r²SCAN single point with electric field gradients, 2 runs (6 atoms, spin-polarised): 97 s (1,470 k-points) and 3.0 min (3,159 k-points) on 16 vCPUs (AMD EPYC)."]}}